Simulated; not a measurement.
{"formula": "Er2Be2GeO7", "space_group": "P-42_1m", "property": "phonon spectrum", "method": {"name": "harmonic phonons by finite displacements in r²SCAN", "program": "Our DFT code for the forces and phonopy 4.13 for the interpolation, with our own scripts for the force constants and sums", "known_error": "In our tests of r²SCAN on insulators without moments, the highest optical frequency at Γ, without any longitudinal shift, was typically 1.3% from the measured one (91 crystals) and the entropy at 298 K 1.2% (62), with nine in ten within about 6 and 4%, but one soft polar mode was 30% too low."}, "notes": ["The force constants are from frozen waves at 7 distinct wavevectors, on a superlattice that is at least 17 Å across.", "The LO–TO splitting is from Born charges and ε∞ found by perturbation theory in our DFT code with r²SCAN.", "The optical frequencies at Γ are without the shift of the longitudinal modes.", "The sums over the modes are given whether or not the crystal survives to each temperature, and leave out anharmonicity and thermal expansion.", "The sums also lack the part of the 4f electrons that are held in the core.", "An instability between the calculated wavevectors could be missed, as could a weak one to a uniform strain.", "The Debye temperature is that of a Debye spectrum with the same mean frequency, and can lie far from the usual one, which rests on the sound waves.", "The dispersion's lines are in the reciprocal axes of the conventional cell, and run from Γ up to the wave that doubles the primitive cell. A point with * is interpolated, which is least sure for the lowest branches, and can make a real mode imaginary. At ζ = 0 the longitudinal modes have their shift for that direction.", "Our tests of these vibrations against measurement had no crystal with a partly filled 4f shell in the core.", "The remaining notes are on the crystal's structure and ground state.", "Er is calculated as trivalent, with its 4f electrons held in the core, so their moment and levels are left out. Its PAW file is pslibrary's, regenerated with an added f projector that was set by agreement with VASP.", "The gap in r²SCAN is usually too narrow, but the 4f levels that are left out, above all Pr's and Tb's, can really lie inside a wide gap, and make the real one narrower still."], "structure": {"cell": {"a": 7.332, "c": 4.75}, "sites": [["Er", "4e", 0.1578, 0.6578, 0.4939], ["Be", "4e", 0.3643, 0.8643, 0.0498], ["Ge", "2a", 0, 0, 0], ["O", "2c", 0, 0.5, 0.8104], ["O", "4e", 0.3577, 0.8577, 0.7177], ["O", "8f", 0.0822, 0.1706, 0.78]], "relaxed_in": "r²SCAN", "starting_structure": "a measured one from the Crystallography Open Database"}, "values": {"has_imaginary_modes": false, "highest_frequency_cm-1": 1038, "optical_frequencies_at_gamma_cm-1": [85, 85, 87, 101, 104, 123, 123, 153, 166, 166, 181, 185, 200, 200, 212, 251, 251, 262, 268, 268, 273, 288, 304, 304, 306, 315, 320, 332, 332, 342, 357, 358, 358, 385, 393, 393, 446, 472, 476, 490, 490, 490, 496, 537, 537, 594, 594, 631, 636, 643, 649, 681, 681, 759, 780, 780, 781, 781, 795, 798, 843, 843, 846, 864, 866, 911, 921, 993, 993], "highest_longitudinal_frequency_at_gamma_cm-1": 1030, "frequencies_at_zone_boundary_cm-1": {"X": [63, 63, 76, 76, 96, 96, 97, 97, 124, 124, 164, 164, 180, 180, 188, 188, 202, 202, 226, 226, 273, 273, 286, 286, 290, 290, 305, 305, 312, 312, 348, 348, 368, 368, 375, 375, 391, 391, 420, 420, 454, 454, 485, 485, 513, 513, 537, 537, 611, 611, 635, 635, 650, 650, 687, 687, 778, 778, 780, 780, 791, 791, 837, 837, 852, 852, 868, 868, 916, 916, 1003, 1003], "Z": [76, 76, 90, 95, 103, 111, 111, 124, 124, 137, 153, 153, 159, 175, 185, 185, 188, 209, 212, 233, 233, 242, 258, 258, 278, 278, 296, 316, 320, 324, 324, 348, 357, 377, 377, 378, 382, 395, 436, 436, 458, 481, 481, 506, 520, 520, 520, 529, 591, 591, 619, 633, 642, 651, 669, 669, 772, 772, 775, 780, 780, 792, 810, 836, 853, 856, 885, 885, 943, 976, 976, 1038], "M": [82, 82, 82, 82, 96, 96, 97, 97, 137, 137, 161, 161, 173, 173, 179, 179, 196, 196, 222, 222, 253, 253, 274, 274, 305, 305, 309, 309, 325, 325, 343, 343, 370, 370, 381, 381, 387, 387, 439, 439, 450, 450, 478, 478, 507, 507, 531, 531, 612, 612, 638, 638, 650, 650, 688, 688, 777, 777, 779, 779, 789, 789, 832, 832, 860, 860, 869, 869, 920, 920, 997, 997], "R": [86, 86, 96, 96, 100, 100, 115, 115, 127, 127, 156, 156, 173, 173, 185, 185, 205, 205, 219, 219, 242, 242, 264, 264, 283, 283, 295, 295, 323, 323, 334, 334, 354, 354, 370, 370, 418, 418, 430, 430, 462, 462, 495, 495, 516, 516, 527, 527, 591, 591, 627, 627, 648, 648, 670, 670, 768, 768, 780, 780, 793, 793, 826, 826, 853, 853, 881, 881, 976, 976, 986, 986], "A": [87, 87, 91, 91, 104, 104, 111, 111, 116, 116, 162, 162, 169, 169, 196, 196, 209, 209, 228, 228, 236, 236, 257, 257, 281, 281, 313, 313, 314, 314, 331, 331, 342, 342, 384, 384, 400, 400, 446, 446, 460, 460, 497, 497, 506, 506, 524, 524, 601, 601, 623, 623, 647, 647, 671, 671, 773, 773, 777, 777, 792, 792, 832, 832, 853, 853, 886, 886, 975, 975, 976, 976]}, "dispersion_cm-1": {"(ζ, 0, 0)": {"ζ = 0": [0, 0, 0, 85, 87, 88, 101, 104, 123, 125, 153, 166, 181, 184, 185, 200, 202, 212, 251, 262, 268, 268, 273, 286, 288, 304, 306, 315, 320, 328, 332, 332, 342, 357, 358, 379, 385, 393, 412, 446, 472, 476, 490, 490, 496, 498, 537, 537, 594, 626, 631, 636, 643, 649, 681, 705, 759, 780, 781, 781, 795, 798, 833, 843, 846, 860, 864, 866, 911, 921, 993, 1014], "ζ = 1/4*": [37, 44, 67, 85, 85, 89, 98, 98, 120, 130, 157, 168, 178, 180, 190, 194, 200, 209, 236, 247, 268, 271, 278, 279, 293, 305, 307, 310, 312, 315, 331, 348, 359, 366, 371, 379, 388, 389, 404, 440, 460, 467, 486, 487, 500, 518, 529, 540, 599, 622, 635, 635, 643, 652, 680, 699, 766, 780, 781, 782, 793, 794, 834, 841, 848, 857, 866, 868, 913, 919, 996, 1011], "ζ = 1/2": [63, 63, 76, 76, 96, 96, 97, 97, 124, 124, 164, 164, 180, 180, 188, 188, 202, 202, 226, 226, 273, 273, 286, 286, 290, 290, 305, 305, 312, 312, 348, 348, 368, 368, 375, 375, 391, 391, 420, 420, 454, 454, 485, 485, 513, 513, 537, 537, 611, 611, 635, 635, 650, 650, 687, 687, 778, 778, 780, 780, 791, 791, 837, 837, 852, 852, 868, 868, 916, 916, 1003, 1003]}, "(ζ, ζ, 0)": {"ζ = 0": [0, 0, 0, 85, 87, 88, 101, 104, 123, 125, 153, 166, 181, 184, 185, 200, 202, 212, 251, 262, 268, 268, 273, 286, 288, 304, 306, 315, 320, 328, 332, 332, 342, 357, 358, 379, 385, 393, 412, 446, 472, 476, 490, 490, 496, 498, 537, 537, 594, 626, 631, 636, 643, 649, 681, 705, 759, 780, 781, 781, 795, 798, 833, 843, 846, 860, 864, 866, 911, 921, 993, 1014], "ζ = 1/4*": [51, 54, 78, 90, 90, 94, 96, 100, 120, 133, 158, 165, 172, 177, 186, 192, 203, 214, 225, 234, 257, 265, 274, 282, 291, 295, 304, 306, 331, 333, 340, 351, 359, 362, 372, 376, 386, 387, 418, 447, 455, 464, 477, 482, 503, 517, 532, 533, 603, 618, 638, 640, 641, 652, 682, 696, 770, 778, 780, 783, 790, 793, 832, 837, 852, 860, 867, 869, 915, 920, 995, 1007], "ζ = 1/2": [82, 82, 82, 82, 96, 96, 97, 97, 137, 137, 161, 161, 173, 173, 179, 179, 196, 196, 222, 222, 253, 253, 274, 274, 305, 305, 309, 309, 325, 325, 343, 343, 370, 370, 381, 381, 387, 387, 439, 439, 450, 450, 478, 478, 507, 507, 531, 531, 612, 612, 638, 638, 650, 650, 688, 688, 777, 777, 779, 779, 789, 789, 832, 832, 860, 860, 869, 869, 920, 920, 997, 997]}, "(0, 0, ζ)": {"ζ = 0": [0, 0, 0, 85, 85, 87, 101, 104, 123, 123, 153, 166, 166, 181, 193, 200, 200, 227, 251, 251, 262, 268, 268, 273, 288, 304, 304, 306, 320, 332, 332, 342, 357, 358, 358, 362, 393, 393, 416, 446, 472, 476, 490, 490, 490, 498, 537, 537, 594, 594, 631, 637, 643, 649, 681, 681, 759, 780, 780, 781, 781, 795, 828, 843, 843, 852, 864, 866, 911, 993, 993, 1030], "ζ = 1/4*": [53, 53, 88, 97, 97, 97, 104, 107, 123, 123, 151, 160, 160, 181, 186, 193, 193, 215, 238, 246, 246, 252, 258, 258, 285, 285, 303, 307, 315, 327, 327, 351, 354, 370, 370, 371, 399, 418, 418, 419, 460, 486, 486, 496, 499, 523, 528, 528, 592, 592, 628, 632, 644, 650, 676, 676, 765, 775, 775, 780, 780, 793, 817, 845, 858, 862, 865, 865, 928, 985, 985, 1033], "ζ = 1/2": [76, 76, 90, 95, 103, 111, 111, 124, 124, 137, 153, 153, 159, 175, 185, 185, 188, 209, 212, 233, 233, 242, 258, 258, 278, 278, 296, 316, 320, 324, 324, 348, 357, 377, 377, 378, 382, 395, 436, 436, 458, 481, 481, 506, 520, 520, 520, 529, 591, 591, 619, 633, 642, 651, 669, 669, 772, 772, 775, 780, 780, 792, 810, 836, 853, 856, 885, 885, 943, 976, 976, 1038]}}, "density_of_states": {"bin_width_cm-1": 100, "percent_of_modes": [8, 15, 14, 15, 10, 7, 10, 8, 8, 5, 1]}, "mean_frequency_cm-1": 449, "mean_frequency_by_element_cm-1": {"Er": 130, "Be": 705, "Ge": 317, "O": 486}, "debye_temperature_of_the_mean_frequency_K": 862, "widest_gap_cm-1": 54, "branch_groups": [{"branches": 48, "range_cm-1": [0, 541], "kinetic_energy_percent": {"O": 60, "Er": 25, "Ge": 10}}, {"branches": 6, "range_cm-1": [590, 652], "kinetic_energy_percent": {"O": 58, "Be": 40}}, {"branches": 2, "range_cm-1": [668, 705], "kinetic_energy_percent": {"Be": 68, "O": 29}}, {"branches": 12, "range_cm-1": [759, 886], "kinetic_energy_percent": {"O": 64, "Be": 30}}, {"branches": 4, "range_cm-1": [911, 1038], "kinetic_energy_percent": {"Be": 60, "O": 38}}], "zero_point_energy_meV_per_atom": 83.5, "vibrational_free_energy_meV_per_atom": {"50 K": 83, "100 K": 82, "200 K": 75, "298 K": 61, "600 K": -14, "1000 K": -166}, "vibrational_entropy_J_per_K_mol_atoms": {"50 K": 1.1, "100 K": 4.0, "200 K": 10.6, "298 K": 16.5, "600 K": 30.3, "1000 K": 42.1}, "isochoric_heat_capacity_J_per_K_mol_atoms": {"50 K": 2.4, "100 K": 6.5, "200 K": 12.8, "298 K": 16.9, "600 K": 22.1, "1000 K": 23.8}, "isochoric_specific_heat_at_298_K_J_per_g_K": 0.377, "mean_on_site_force_constant_N_per_m": {"Er": 221, "Be": 288, "Ge": 650, "O": 273}, "rms_displacement_along_one_axis_at_298_K_Å": {"Er": 0.065, "Be": 0.07, "Ge": 0.057, "O": 0.074}, "rms_displacement_along_one_axis_at_0_K_Å": {"Er": 0.03, "Be": 0.056, "Ge": 0.033, "O": 0.053}, "rms_displacement_by_axis_at_298_K_Å": {"Er": {"c": 0.066, "perpendicular to c": 0.064}, "Be": {"c": 0.067, "perpendicular to c": 0.071}, "Ge": {"c": 0.058, "perpendicular to c": 0.056}, "O": {"c": 0.069, "perpendicular to c": 0.077}}}, "ground_state": {"method": "r²SCAN", "program": "our DFT code", "energy_above_hull_meV_per_atom": 0, "magnetic_order_without_4f_moments": "none"}, "notes_on_the_results": {"notes": ["The zone's boundary is listed only where a wave doubles the cell. The softest mode there has 70% of its kinetic energy on Er and 18% on O, and moves the atoms mostly along c."]}, "run_times": {"this_property": ["Our DFT code, r²SCAN single point (24 atoms, 64 k-points): 31 s on 4 vCPUs (AMD EPYC).", "Our DFT code, r²SCAN single point, 131 runs: from 11 s (24 atoms, 64 k-points) to 2.4 min (96 atoms, 16 k-points) on 16 vCPUs, summing to 97 min.", "Our DFT code, r²SCAN DFPT permittivity and Born charges with their ground state (24 atoms, 48 k-points): 78 s on 16 vCPUs (AMD EPYC).", "phonopy, phonon spectrum and thermal properties from given force constants (24 atoms): 9 s on 4 vCPUs (Intel Xeon).", "phonopy, phonon density of states from given force constants (24 atoms): 3 s on 4 vCPUs (Intel Xeon).", "phonopy, phonon dispersion from given force constants (24 atoms): 2 s on 4 vCPUs (Intel Xeon).", "Together these used 26 vCPU-hours."]}}